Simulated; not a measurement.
{"formula": "TlAuI2Cl2", "space_group": "C2/c", "property": "Mössbauer parameters", "of": {"nucleus": "197Au"}, "method": {"name": "r²SCAN+rVV10", "program": "dft", "known_error": "Those of linear gold(I) were 11 to 38% too small, and those of square-planar gold(III) up to 1.9 mm/s off, most of all where the measured one is near zero."}, "notes": ["Spin–orbit coupling is left out, which can move the gradients at and beside Tl, Au and I. In our tests it moved some heavy elements' by next to nothing, and Bi's in Bi₂Se₃ by over half.", "Where the asymmetry is near 1, the signs and Vzz's axis say little."], "caution": "The crystal's structure or ground state is in some doubt; see the notes after the results.", "values": {"sites": {"Au": {"isomer_shift_mm_per_s": null, "quadrupole_splitting_mm_per_s": -0.93, "Vzz_1e21_V_per_m2": -7.98, "asymmetry": 0.81, "Vzz_axis": "towards a neighbouring Cl"}}}, "structure": {"cell": {"a": 12.378, "b": 6.567, "c": 9.858, "beta": 104.68}, "sites": [["Tl", "4e", 0, 0.152, 0.25], ["Au", "4c", 0.25, 0.25, 0], ["I", "8f", 0.2409, 0.0717, 0.6609], ["Cl", "8f", 0.0569, 0.2662, 0.9413]], "relaxed_in": "r²SCAN+rVV10", "starting_structure": "a calculated one, made by putting other elements into a structure from the Materials Project or the Crystallography Open Database and relaxing it with the learned potential PET-OMat"}, "ground_state": {"method": "r²SCAN+rVV10", "program": "dft", "energy_above_hull_meV_per_atom": 21, "magnetic_order": "none"}, "notes_on_the_results": {"notes": ["The parameters are for atoms at rest. Velocities are for the γ ray of 77.3 keV. The splitting has the sign of eQVzz, for the ground level's tabulated quadrupole moment Q of +547 mb (Stone, IAEA, INDC(NDS)-0833, 2021).", "At Au the isomer shift comes out as +0.68 mm/s.", "By Löwdin's projections in the DFT code, Au's d orbitals hold 9.39 electrons, and dxy + dx²−y² − (dxz + dyz)/2 − dz² is +0.31, with z along the axis of Vzz. These counts move charge from anions to cations, so they compare only between sites with like neighbours, and to about 0.03 electron. A positive imbalance makes Vzz more positive, but uneven p orbitals, which aren't counted, often outweigh it.", "The isomer shift is against a source in Pt, from the density at the nucleus by a straight line that is fitted to the measured shifts of 12 sites. It misses those by nearly a fifth of their range, so the shift isn't given as a value.", "The remaining notes are on the crystal's structure and ground state.", "In our tests on compounds of Rh, Ir, Pd, Pt or Au with oxygen or a halogen, so narrow a gap in r²SCAN+rVV10 was typically 45 to 65% narrower than HSE06's, which may itself be too wide."]}, "run_times": {"this_property": ["r²SCAN+rVV10 single point with electric field gradients (12 atoms, 108 k-points): 41 s on 4 vCPUs (Intel Xeon).", "r²SCAN+rVV10 single point (12 atoms, 108 k-points): 11 s on 16 vCPUs (Intel Xeon).", "Together these used 5.7 vCPU-minutes."]}}